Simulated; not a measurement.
{"film": "amorphous In–Ga–Zn oxide (In:Ga:Zn = 1:3:6)", "defect": "none", "method": "Plane-wave PAW DFT in VASP 6.6.1, with the potentials In_d, Ga_d_GW, Zn, O and H, at 450 eV, in a periodic amorphous cell of about 72 metal atoms, made self-consistent at the one k-point (¼, ¼, ¼). Each run begins with a rough one in PBEsol, which in a charged cell gives a BRMIX warning, as it starts from neutral atoms. Every run is a single point at a structure that r²SCAN relaxed in our DFT code, in a cell that a learned potential had quenched. r²SCAN and LAK are meta-GGAs, and HSE06 is a screened hybrid. A shift is a core electron's binding energy, as XPS sees it, less its element's mean in the perfect cell. An initial-state shift has no hole, and is that of the depth of r²SCAN's 1s level, for the metals too. A shift with the hole comes from the cost in total energy of taking an electron from one atom's O 1s, In 3d, Ga 2p or Zn 2p shell and out of the cell, while the valence electrons relax, without spin, and the atoms and the other core electrons are held. That cost less the 1s level's depth is set against its mean over eight O, or two atoms of that metal, drawn at random from the perfect cell, and the difference is added to the initial-state shift. So a cell's drawn atoms of one element have the same mean shift in every method, and the methods' agreement on the metals is partly by construction. The crystals were relaxed in r²SCAN in VASP, and then run likewise. In, Ga and Zn count as bonded to O within 2.65, 2.35 and 2.5 Å, and to H within 2.45, 2.2 and 2.25, and H to O within 1.3.", "film's_making": "The film is modelled by 8 cubic, periodic and stoichiometric cells of 154 atoms, with no surface and no hydrogen of their own. A learned potential cooled each from a melt, at 10 K/ps from 1,900 to 700 K, at no pressure. r²SCAN relaxed the cells to zero pressure, though a cube keeps a shear stress of about 1 GPa, and aged them: it put a vacancy (neutral, and +2) or a proton at each O, or a hydride beside each metal atom, relaxed, undid that and relaxed again, and kept any form that was over 0.04 eV lower with no O–O or metal–metal bond. A wider search can still find lower ones. A sputtered or ALD film isn't made so, and its structure may differ.", "known_errors": "An initial-state shift can have the wrong sign beside a defect: in our first 450 or so defects, r²SCAN's hole added 0.4 to 1.0 eV at a hydroxyl, and took 0.3 to 1.0 eV from a metal with trapped electrons, 0.2 ± 0.1 from a hydride's metal and 0.1 ± 0.2 from an O beside a vacancy. Beside a charged defect that was alone, with no free carriers, the shifts would be roughly 0.2 eV higher for each positive charge and lower for each negative one, which can be 100% of them, and that isn't added. The few drawn atoms leave the zero of the shifts with a hole unsure by about 0.04 eV, or 8% of a shift of 0.5 eV. In five defects' cells, a cutoff of 600 eV or four k-points moved r²SCAN's shifts by at most 0.01 eV, or 2% of their mean size. Between gases, such shifts were within about 5% of those of PySCF with all electrons, though each metal had only two or three gases. No larger cell was tried, and no second code has repeated a film.", "lab_check": "Against hydroxyls' measured O 1s shifts in eight crystalline hydroxides and oxyhydroxides, r²SCAN's were 14% (0.16 eV) off on average, mostly too small, which passes our bar of 25%. LAK's and HSE06's were 12% off. In amorphous InGaZnO₄, ZnGa₂O₄ and ZnAl₂O₄, seven separations of O 1s from a metal's line, less the same in that metal's own oxide, were 92% (0.23 eV) off in r²SCAN, which misses that bar, though the sources themselves scatter by 0.1 to 0.3 eV. The shifts of metal–metal bonds in GaSe and InSe had the right sign and were 33% too small, but are too few for a test. No shift at a vacancy or a hydride was checked.", "series": "XPS shifts: perfect cells of amorphous In–Ga–Zn oxide (In:Ga:Zn = 1:3:6)", "cell": {"name": "cell 2", "atoms": "In7 Ga21 Zn42 O84", "side_Å": 12.38, "film's_density_g/cm³": 5.44}, "atoms": [{"line": "In 3d of atom 1", "neighbours": "O at 2.05, 2.09, 2.13, 2.19 and 2.25 Å; nearest metal Ga at 3.07 Å", "initial-state_shift_in_r²SCAN_eV": 0.22, "shift_with_the_hole_eV": {"r²SCAN": 0.26, "LAK": 0.25, "HSE06": 0.28}}, {"line": "In 3d of atom 5", "neighbours": "O at 2.08, 2.20, 2.21, 2.26, 2.27 and 2.27 Å; nearest metal Ga at 3.07 Å", "initial-state_shift_in_r²SCAN_eV": -0.09, "shift_with_the_hole_eV": {"r²SCAN": -0.13, "LAK": -0.12, "HSE06": -0.15}}, {"line": "Ga 2p of atom 22", "neighbours": "O at 1.78, 1.81, 1.87 and 1.92 Å; nearest metal Zn at 2.84 Å", "initial-state_shift_in_r²SCAN_eV": 0.37, "shift_with_the_hole_eV": {"r²SCAN": 0.36, "LAK": 0.38, "HSE06": 0.36}}, {"line": "Ga 2p of atom 23", "neighbours": "O at 1.79, 1.79, 1.85 and 1.93 Å; nearest metal Zn at 2.84 Å", "initial-state_shift_in_r²SCAN_eV": 0.03, "shift_with_the_hole_eV": {"r²SCAN": 0.04, "LAK": 0.03, "HSE06": 0.04}}, {"line": "Zn 2p of atom 35", "neighbours": "O at 1.94, 2.05, 2.09, 2.16 and 2.20 Å; nearest metal Zn at 2.75 Å", "initial-state_shift_in_r²SCAN_eV": -0.09, "shift_with_the_hole_eV": {"r²SCAN": 0.0, "LAK": 0.02, "HSE06": 0.0}}, {"line": "Zn 2p of atom 49", "neighbours": "O at 1.90, 1.95, 1.97 and 2.10 Å; nearest metal Zn at 2.75 Å", "initial-state_shift_in_r²SCAN_eV": 0.09, "shift_with_the_hole_eV": {"r²SCAN": 0.01, "LAK": -0.01, "HSE06": 0.01}}, {"line": "O 1s of atom 99", "neighbours_(and_how_many_O_each_metal_has)": "Ga at 1.84 Å (4 O), Ga at 1.87 Å (4 O), In at 2.09 Å (5 O)", "initial-state_shift_in_r²SCAN_eV": 0.55, "shift_with_the_hole_eV": {"r²SCAN": 0.69, "LAK": 0.72, "HSE06": 0.73}}, {"line": "O 1s of atom 100", "neighbours_(and_how_many_O_each_metal_has)": "Ga at 1.83 Å (4 O), Zn at 1.89 Å (4 O), Zn at 1.95 Å (4 O)", "initial-state_shift_in_r²SCAN_eV": -0.27, "shift_with_the_hole_eV": {"r²SCAN": -0.2, "LAK": -0.2, "HSE06": -0.22}}, {"line": "O 1s of atom 103", "neighbours_(and_how_many_O_each_metal_has)": "Ga at 1.83 Å (4 O), Zn at 1.99 Å (4 O), Zn at 2.08 Å (5 O), Ga at 2.21 Å (5 O)", "initial-state_shift_in_r²SCAN_eV": 0.17, "shift_with_the_hole_eV": {"r²SCAN": 0.11, "LAK": 0.11, "HSE06": 0.1}}, {"line": "O 1s of atom 108", "neighbours_(and_how_many_O_each_metal_has)": "Ga at 1.84 Å (4 O), Ga at 1.90 Å (4 O), Zn at 2.12 Å (4 O)", "initial-state_shift_in_r²SCAN_eV": 0.41, "shift_with_the_hole_eV": {"r²SCAN": 0.36, "LAK": 0.38, "HSE06": 0.4}}, {"line": "O 1s of atom 109", "neighbours_(and_how_many_O_each_metal_has)": "Ga at 1.79 Å (4 O), Zn at 1.89 Å (4 O), Zn at 1.97 Å (5 O)", "initial-state_shift_in_r²SCAN_eV": -0.19, "shift_with_the_hole_eV": {"r²SCAN": -0.1, "LAK": -0.09, "HSE06": -0.11}}, {"line": "O 1s of atom 113", "neighbours_(and_how_many_O_each_metal_has)": "Ga at 1.88 Å (4 O), Zn at 1.98 Å (4 O), Zn at 2.10 Å (4 O), In at 2.25 Å (5 O)", "initial-state_shift_in_r²SCAN_eV": 0.56, "shift_with_the_hole_eV": {"r²SCAN": 0.46, "LAK": 0.46, "HSE06": 0.49}}, {"line": "O 1s of atom 123", "neighbours_(and_how_many_O_each_metal_has)": "Ga at 1.87 Å (4 O), Zn at 1.97 Å (4 O), Zn at 1.97 Å (4 O), Zn at 2.25 Å (5 O)", "initial-state_shift_in_r²SCAN_eV": -0.16, "shift_with_the_hole_eV": {"r²SCAN": -0.22, "LAK": -0.24, "HSE06": -0.25}}, {"line": "O 1s of atom 130", "neighbours_(and_how_many_O_each_metal_has)": "Zn at 1.94 Å (4 O), Zn at 1.95 Å (5 O), Zn at 1.97 Å (4 O), In at 2.08 Å (6 O)", "initial-state_shift_in_r²SCAN_eV": -0.37, "shift_with_the_hole_eV": {"r²SCAN": -0.4, "LAK": -0.44, "HSE06": -0.43}}], "initial-state_shifts_of_all_its_atoms_in_r²SCAN_eV": {"In": {"atoms": 7, "standard_deviation": 0.19, "least": -0.34, "most": 0.28, "mean_by_neighbours,_where_three_or_more_have_them": {"the 3 with 5 O": 0.15, "the 4 with 6 O": -0.11}}, "Ga": {"atoms": 21, "standard_deviation": 0.25, "least": -0.46, "most": 0.51, "mean_by_neighbours,_where_three_or_more_have_them": {"the 16 with 4 O": -0.03, "the 5 with 5 O": 0.08}}, "Zn": {"atoms": 42, "standard_deviation": 0.35, "least": -0.91, "most": 0.66, "mean_by_neighbours,_where_three_or_more_have_them": {"the 28 with 4 O": 0.0, "the 12 with 5 O": -0.1}}, "O": {"atoms": 84, "standard_deviation": 0.35, "least": -0.87, "most": 0.78, "mean_by_neighbours,_where_three_or_more_have_them": {"the 5 with Ga2Zn": 0.1, "the 6 with Ga2Zn2": 0.28, "the 12 with GaZn2": -0.33, "the 19 with GaZn3": 0.13, "the 3 with In2Zn2": 0.11, "the 6 with InGaZn": -0.28, "the 9 with InGaZn2": 0.19, "the 3 with InZn2": -0.25, "the 5 with InZn3": -0.03, "the 5 with Zn4": -0.16}}}, "mean_binding_energy_of_O_1s_less_a_metal_line's,_less_the_same_in_its_crystalline_oxide_eV": {"In 3d, against In₂O₃": {"r²SCAN": 0.21, "LAK": 0.2, "HSE06": 0.17}, "Ga 2p, against β-Ga₂O₃": {"r²SCAN": -0.16, "LAK": -0.13, "HSE06": -0.19}, "Zn 2p, against ZnO": {"r²SCAN": -0.25, "LAK": -0.26, "HSE06": -0.2}}, "mean_seconds_for_one_hole_on_16_vCPUs,_with_the_last_two_starting_from_r²SCAN's_orbitals": {"the start in PBEsol": 191, "r²SCAN": 254, "LAK": 321, "HSE06": 2246}, "run_times": ["r²SCAN ground state, with core levels and field gradients, in VASP (154 atoms): 357 s on 16 vCPUs (Intel Xeon).", "single points with a core hole in r²SCAN, then LAK, then HSE06, in VASP, 14 runs (154 atoms): 1,795 to 4,122 s each on 16 vCPUs (AMD EPYC, Intel Xeon).", "LAK ground state, with core levels and field gradients, in VASP (154 atoms): 586 s on 16 vCPUs (AMD EPYC).", "HSE06 ground state, with core levels and field gradients, in VASP (154 atoms): 2,827 s on 16 vCPUs (Intel Xeon)."]}